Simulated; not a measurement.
{"formula": "Ba5V5O14", "space_group": "C2/m", "property": "vacancy", "of": {"defect": "Ba vacancy", "charge": 0}, "method": {"name": "r²SCAN+U (U = 1 eV on V) supercell, relaxed in a fixed cell", "program": "dft"}, "notes": ["Those differ slightly, which adds to the error of any difference between the runs, and can by itself fail a check.", "Only the neutral defect was calculated, though in a crystal with a gap a charged one may cost less.", "An element's sites are numbered in the order in which the structure lists them.", "The remaining notes are on the crystal's structure and ground state.", "In our tests on oxides, the gap in r²SCAN with a U missed measured ones by 0.5 eV on average, and was about as often too wide as too narrow.", "r²SCAN+U can choose the wrong magnetic order, or give one to a crystal that really has none.", "With a U, an order of the d orbitals can distort a crystal far more than it really does."], "caution": "The crystal's structure or ground state is in some doubt; see the notes after the results.", "values": {"formation_energy_with_its_atom_put_in_its_element_eV": null, "element_as": null, "change_of_net_moment_muB": null}, "structure": {"cell": {"a": 10.06, "b": 5.773, "c": 12.056, "beta": 90.17}, "sites": [["Ba", "2a", 0, 0, 0], ["Ba", "4i", 0.3331, 0, 0.5701], ["Ba", "4i", 0.3337, 0, 0.2395], ["V", "2c", 0, 0, 0.5], ["V", "4i", 0.0019, 0, 0.2873], ["V", "4i", 0.3324, 0, 0.8689], ["O", "4i", 0.1545, 0, 0.3963], ["O", "4i", 0.1696, 0, 0.816], ["O", "4i", 0.3332, 0, 0.0091], ["O", "8j", 0.0761, 0.2268, 0.6016], ["O", "8j", 0.0861, 0.2554, 0.1839]], "relaxed_in": "r²SCAN+U (U = 1 eV on V)", "starting_structure": "a calculated one from the Materials Project"}, "ground_state": {"method": "r²SCAN+U", "program": "dft", "energy_above_hull_meV_per_atom": 3, "magnetic_order": "ferromagnetic", "kind_of_order_is_decided_in_this_method": false}, "notes_on_the_results": {"notes": ["Its energy isn't settled. It changes how the orbitals are filled over 5.0 Å away, so the supercell has left the crystal's state. In a supercell of 72 atoms that repeats every 10.0 Å, the calculation gave 4.21 eV for the vacancy on Ba1, against bcc Ba (space group Im-3m). The vacancy is set against the supercell relaxed without it, which lies 0.16 eV under the undistorted crystal. The cell's net moment changed by −2.00 μB. A lone vacancy's energy in this crystal may be very different, so nothing here counts as a value. A learned potential (PET-OMat) finds the crystal itself ready to distort, as DFT does, so DFT started from the undistorted crystal. There was no general search for other minima, and one may be lower. Two further starting structures for DFT, on one of the sites, had a new bond between two of the vacancy's anions. Those gave no clearly lower form.", "The remaining notes are on the crystal's structure and ground state.", "The crystal's structure is within 0.1 Å of space group P-3m1.", "The crystal's relaxation began in space group P-3m1 with 24 atoms in the primitive cell, and didn't keep that symmetry.", "The lowest calculated mixture of competing phases rests on the fitted energy of V, with which that metal's compounds are usually off by 0.1 eV for each of its atoms, and seldom by over 0.3. Alloys and other metal-rich compounds of V are left out in r²SCAN+U, and one of them might lower the mixture.", "The magnetic order is undecided, since the lowest states are too close to rank with confidence."]}, "run_times": {"this_property": ["The learned potential PET-OMat, relaxations of a supercell with a vacancy (71 atoms, 3 defect positions): 68 s on 16 vCPUs (Intel Xeon).", "r²SCAN+U relaxation in a fixed cell, 17 runs (12 k-points, spin-polarised): from 92 s (71 atoms, 6 steps) to 20 min (71 atoms, 39 steps) on 16 vCPUs (AMD EPYC), summing to 2.3 h.", "r²SCAN+U single point, 5 runs (spin-polarised): from 12 s (24 atoms, 36 k-points) to 6.7 min (72 atoms, 45 k-points) on 16 vCPUs, summing to 16 min.", "r²SCAN+U relaxation in a fixed cell, with its SCF unconverged (71 atoms, 12 k-points, spin-polarised, 1 step): 34 min on 16 vCPUs (AMD EPYC).", "r²SCAN+U relaxation in a fixed cell (71 atoms, 12 k-points, spin-polarised, 13 steps): 2.0 h on 32 vCPUs (AMD EPYC).", "Together these used 114 vCPU-hours.", "Its runs, timed or not, include those on the perfect crystal, but not any shared ones behind its element's energy."]}}